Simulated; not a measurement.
{"formula": "SrNb2O6", "space_group": "C2/m", "property": "surface energy and band edges", "of": {"face": "(0 1 0)", "termination": "SrNb2O6, with SrNb2O6 at 1.93 Å beneath it as cut"}, "method": {"name": "r²SCAN on a slab, with HSE06 for the band edges that are marked so", "program": "dft", "known_error": "In our tests on ten faces, ionisation energies were on average 0.4 eV off in HSE06 and 0.8 in r²SCAN, and up to 1.1 and 1.7 too low (MgO), and seven faces' affinities 0.3 and 0.4 eV off on average, and up to 0.9 and 1.2; the surface energy is untested."}, "notes": ["The band edges are the crystal's own, and leave out the face's states in the gap.", "The cut breaks 5.8 Nb–O (2.01 Å) and 5.8 Sr–O (2.51 Å) bonds per nm², for the two new faces together.", "The slab is bare and stoichiometric. A learned potential (PET-OMat) chose its cut and starting positions, from which r²SCAN relaxed it, with its middle held. A reconstruction may have been missed.", "The remaining notes are on the crystal's structure and ground state.", "In a wide-gap oxide of Ti, V, Nb, Ta, Mo or W, the gap in r²SCAN is typically 0 to 15% below the measured edge of absorption, by our tests."], "structure": {"cell": {"a": 9.989, "b": 3.868, "c": 7.539, "beta": 114.58}, "sites": [["Sr", "2a", 0, 0, 0], ["Nb", "4i", 0.1776, 0, 0.6214], ["O", "4i", 0.0153, 0, 0.6775], ["O", "4i", 0.3, 0, 0.4342], ["O", "4i", 0.3266, 0, 0.8626]], "relaxed_in": "r²SCAN", "starting_structure": "a calculated one from the Alexandria database", "slab": {"atoms": 81, "thickness_A": 17.4, "surface_cell": {"a": 7.54, "b": 9.69, "gamma": 69.6}}}, "values": {"surface_energy_J_per_m2": 0.92, "ionisation_energy_eV": 7.0, "electron_affinity_eV": 2.88, "ionisation_energy_hse06_eV": 7.76, "electron_affinity_hse06_eV": 2.56, "gap_at_face_eV": 3.67, "filled_surface_states_above_valence_top_eV": 0.45, "tensile_surface_stress_averaged_over_directions_N_per_m": 1.3, "outer_atoms_move_out_from_slab_middle_A": {"O": {"least": -0.04, "greatest": 0.29}, "Nb": -0.11, "Sr": -0.09}}, "ground_state": {"method": "r²SCAN", "program": "dft", "energy_above_hull_meV_per_atom": 23, "magnetic_order": "none"}, "notes_on_the_results": {"notes": ["The remaining notes are on the crystal's structure and ground state.", "The crystal lies 23 meV per atom above another structure of this formula, a measured one (COD 1530911) in space group P2_1/c."]}, "run_times": {"this_property": ["The learned potential PET-OMat, first guess at the structure, which DFT may not use (9 atoms): 8 s on 4 vCPUs (AMD EPYC).", "The learned potential PET-OMat, screening and relaxations of candidate slabs, 3 runs (at most 128 atoms): from 85 s (1 face) to 5.5 min (13 faces) on 16 vCPUs (AMD EPYC), summing to 9.1 min.", "r²SCAN relaxation in a fixed cell, 6 runs (cell with vacuum): from 11 s (27 atoms, 10 k-points, 5 steps) to 31 s (81 atoms, 6 k-points, 7 steps) on 16 vCPUs (AMD EPYC), summing to 2.4 min.", "r²SCAN single point, 8 runs: from 6 s (9 atoms, 90 k-points) to 38 s (54 atoms, 4 k-points, cell with vacuum) on 4 vCPUs (AMD EPYC), summing to 3.0 min.", "r²SCAN single point, 4 runs (cell with vacuum): from 17 s (45 atoms, 18 k-points) to 24 s (81 atoms, 9 k-points) on 16 vCPUs (AMD EPYC), summing to 81 s.", "r²SCAN single point with band energies, 3 runs (cell with vacuum): from 34 s (45 atoms, 18 k-points, bands at 21 k-points) to 51 s (81 atoms, 9 k-points, bands at 17 k-points) on 16 vCPUs (AMD EPYC), summing to 2.2 min.", "r²SCAN single point with band energies, 2 runs (9 atoms, bands at 1 k-point): 4 s (36 k-points) and 4 s (81 k-points) on 4 vCPUs (AMD EPYC).", "HSE06 single point with band energies (9 atoms, 36 k-points, bands at 4 k-points): 11 s on 16 vCPUs (AMD EPYC).", "HSE06 single point, 3 runs (cell with vacuum): from 34 s (27 atoms, 8 k-points) to 65 s (54 atoms, 4 k-points) on 16 vCPUs (AMD EPYC), summing to 2.3 min.", "Together these used 4.9 vCPU-hours.", "These runs were for 3 cuts of its faces together."]}}